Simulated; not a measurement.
{"material": "amorphous Al₆₁Ti₁₇Zr₁₅Si₇ oxide", "family": "amorphous high-κ oxides", "design": {"base": "Al", "second": "Ti", "second_percent": 17, "third": "Si", "third_percent": 7, "fourth": "Zr", "fourth_percent": 15, "nitrogen": 0}, "nominal_atomic_percent": {"Al": 22.63, "O": 62.89, "Si": 2.6, "Ti": 6.31, "Zr": 5.57}, "method": "The learned potential PET-MAD-S 1.6 cooled 6 melts of about 98 atoms (starting temperature 2800 to 3500 K) at 62 to 76 K/ps, with its pressure corrected to DFT's, to 45% of their starting temperature, and then to 300 K in a few ps. r²SCAN+rVV10 then relaxed each glass's atoms and volume at 0 K. Springs kept the hot anions from pairing. So fast a quench leaves more disorder than a real glass has, and the composition may really crystallise or unmix. VASP then calculated the cells in r²SCAN+rVV10 at one k-point, without spin. A cell counts as relaxed if no force is over 0.15 eV/Å. A learned potential proposes how the ions follow a strain or a field, and directions in which it slides are pinned. That can leave one cell's modulus a fifth too high. The moduli are Voigt's averages, an upper bound. Neighbours are counted within 1.32 times the cation's usual distance to its three nearest anions, and their means are over the cations. The mean bond length averages each kind of bond's median. The formation energy is from the elements' crystals and molecules, whose runs had their own cutoff and k-meshes, with no correction. The electrons' responses are plain r²SCAN's. The spectrum is of independent electrons on a finer mesh, with the empty bands raised by HSE06's shift. Tauc's line is fitted where α is 30,000 to 200,000 per cm, and no gap is given where it ends well below the cells' lowest transitions. The index is at 633 nm, from ε∞ in a finite field, with that spectrum's dispersion.", "check_against_measurements": {"summary": "Against measurements on dense films and bulk glasses of oxides and oxynitrides, this method's mean error, and its root-mean-square error in a change, were: density 1% low and 5% (45 cases); Young's modulus 18% low and 21% (29 cases); index 1% high and 3% (34 cases); dielectric constant κ 3% low and 37% (76 cases); Tauc gap 13% low and 23% (31 cases, and 1 with no value). Over amorphous materials of all sorts, they were 1% high and 2% for 50 bond lengths, and 1% high and 13% for 53 coordination numbers. No formation energy or thermal conductivity was compared.", "properties": {"density": {"bar": "met", "least_change_taken_as_resolved": "12%"}, "Young's modulus": {"bar": "missed, with an error in a change of 21% (23% among films), against a bar of 11% and 64% for predicting no change", "least_change_taken_as_resolved": "26%"}, "refractive index": {"bar": "missed, with an error in a change of 4.1% among films, against a bar of 3.5% and 19% for predicting no change", "least_change_taken_as_resolved": "7%"}, "dielectric constant κ": {"bar": "missed, with an error in a change of 37% (45% among films), against a bar of 15% and 90% for predicting no change", "least_change_taken_as_resolved": "57%"}, "Tauc gap": {"bar": "missed, with an error in a change of 23%, against a bar of 9% and 39% for predicting no change", "least_change_taken_as_resolved": "26%"}, "mean bond length": {"bar": "missed, with an error in a change of 2.7% among films, against a bar of 2% and 22% for predicting no change", "least_change_taken_as_resolved": "4%"}, "mean coordination number": {"bar": "missed, with an error in a change of 13% (15% among films), against a bar of 10% and 69% for predicting no change", "least_change_taken_as_resolved": "17%"}}}, "density_g_per_cm3": {"mean": 3.685, "standard_error": 0.072, "cells": 6}, "youngs_modulus_gpa": {"mean": 149.658, "standard_error": 7.749, "cells": 6}, "refractive_index": {"mean": 1.89, "standard_error": 0.019, "cells": 4}, "static_dielectric_constant": {"mean": 12.15, "standard_error": 0.602, "cells": 4}, "tauc_gap_ev": {"mean": 4.526, "standard_error": 0.071, "cells": 4}, "mean_coordination": {"mean": 5.083, "standard_error": 0.069, "cells": 6}, "mean_bond_length_angstrom": {"mean": 1.89, "standard_error": 0.006, "cells": 6}, "formation_energy_ev_per_atom": {"mean": -3.286, "standard_error": 0.005, "cells": 6}, "reuss_lower_bound_on_youngs_modulus_gpa": 143.606, "neighbours": {"Al": {"O": {"number": 4.682, "median_distance_angstrom": 1.807}}, "O": {"Al": {"number": 1.679, "median_distance_angstrom": 1.807}, "Si": {"number": 0.163, "median_distance_angstrom": 1.639}, "Ti": {"number": 0.554, "median_distance_angstrom": 1.929}, "Zr": {"number": 0.601, "median_distance_angstrom": 2.154}}, "Si": {"O": {"number": 4.0, "median_distance_angstrom": 1.639}}, "Ti": {"O": {"number": 5.514, "median_distance_angstrom": 1.929}}, "Zr": {"O": {"number": 6.697, "median_distance_angstrom": 2.154}}}, "spectrum": {"note": "Near and below the gap it includes the defect states that so fast a quench leaves.", "photon_energy_ev": [3.5, 4.0, 4.5, 5.0, 5.5, 6.0, 6.5, 7.0, 7.5], "epsilon_2": [0.0, 0.0, 0.041, 0.225, 0.927, 1.635, 1.858, 2.226, 2.643]}, "notes_on_the_results": {"remarks": ["HSE06's highest filled and lowest empty levels at Γ, which may be a defect's, lie 4.13, 4.68, 4.83, 4.34 eV apart in the cells. It puts the six levels on each side of the gap 1.31 eV further apart, on average, than r²SCAN does.", "Tauc's line is fitted to the cells' mean r²SCAN spectrum of independent electrons, raised by that much, where α is 30,000 to 200,000 cm⁻¹. α first reaches 10,000 cm⁻¹ at 4.70 eV and 100,000 cm⁻¹ at 5.45 eV.", "The cells' own indices are 1.893, 1.928, 1.836, 1.904, and those cells' mean density is 3.717 g/cm³."]}, "run_times": ["melt and quench on the learned potential PET-MAD-S 1.6 (with VASP's single points, to correct its pressure), 6 runs (97 to 100 atoms): 2,887 to 11,517 s each on 4 vCPUs (AMD EPYC, Intel Xeon).", "r²SCAN+rVV10 relaxation in VASP, 6 runs (97 to 100 atoms): 304 to 870 s each on 16 vCPUs (AMD EPYC, Intel Xeon).", "r²SCAN response to a field in VASP, 4 runs (97 to 100 atoms): 552 to 1,126 s each on 16 vCPUs (AMD EPYC, Intel Xeon).", "r²SCAN+rVV10 force constants in VASP, 4 runs (97 to 100 atoms): 530 to 852 s each on 16 vCPUs (AMD EPYC).", "r²SCAN+rVV10 elastic constants in VASP, 6 runs (97 to 100 atoms): 561 to 1,998 s each on 16 vCPUs (AMD EPYC, Intel Xeon).", "HSE06 levels in VASP, 4 runs (97 to 100 atoms): 110 to 210 s each on 16 vCPUs (AMD EPYC, Intel Xeon).", "r²SCAN optical spectrum in VASP, 4 runs (97 to 100 atoms): 545 to 1,011 s each on 16 vCPUs (AMD EPYC, Intel Xeon)."]}